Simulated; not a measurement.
{"formula": "BiGaRh2S6", "space_group": "P2_1/m", "property": "electric field gradients and quadrupole couplings", "method": {"name": "r²SCAN", "program": "dft", "known_error": "In our tests on 74 crystals, 83 quadrupole couplings of various elements lay typically 10% from the measured ones, and within 25% four times in five, though small ones can be far off."}, "notes": ["The gradients are for atoms at rest. Vzz is the tensor's principal value of largest size. A coupling is the size of eQVzz/h, for the isotope's tabulated quadrupole moment Q (Stone, IAEA, INDC(NDS)-0833, 2021, and for Bi arXiv:2503.19488). A site's number counts its element's sites in the structure's order. The gradients are calculated with harder PAW data than usual, which can change the gradients at elements other than Bi by about a tenth.", "Spin–orbit coupling is left out, which can move the gradients at and beside Bi. In our tests it moved some heavy elements' by next to nothing, and Bi's in Bi₂Se₃ by over half."], "caution": "Some of these results are doubtful; see the notes after them.", "structure": {"cell": {"a": 10.569, "b": 3.668, "c": 11.506, "beta": 116.11}, "sites": [["Bi", "2e", 0.097, 0.25, 0.3704], ["Ga", "2e", 0.6622, 0.25, 0.9172], ["Rh", "2e", 0.2508, 0.25, 0.7552], ["Rh", "2e", 0.4568, 0.25, 0.3543], ["S", "2e", 0.0492, 0.25, 0.7996], ["S", "2e", 0.2504, 0.25, 0.1447], ["S", "2e", 0.457, 0.25, 0.7223], ["S", "2e", 0.6343, 0.25, 0.5693], ["S", "2e", 0.6398, 0.25, 0.1034], ["S", "2e", 0.8554, 0.25, 0.3921]], "relaxed_in": "r²SCAN", "starting_structure": "a calculated one from the Open Quantum Materials Database"}, "values": {"sites": {"Bi": {"Vzz_1e21_V_per_m2": -41.3, "asymmetry": 0.91, "Vzz_axis": "at 52° to its shortest bond (to S)", "isotope": "209Bi", "quadrupole_coupling_size_MHz": 422, "highest_NQR_line_MHz": 65.3}, "Ga": {"Vzz_1e21_V_per_m2": -5.48, "asymmetry": 0.91, "isotope": "69Ga", "quadrupole_coupling_size_MHz": 22.7, "highest_NQR_line_MHz": 12.8}, "Rh1": {"Vzz_1e21_V_per_m2": -2.94, "asymmetry": 0.86}, "Rh2": {"Vzz_1e21_V_per_m2": 3.33, "asymmetry": 0.78}, "S1": {"Vzz_1e21_V_per_m2": -4.4, "asymmetry": 0.84, "isotope": "33S", "quadrupole_coupling_size_MHz": 7.38, "highest_NQR_line_MHz": 4.1}, "S2": {"Vzz_1e21_V_per_m2": -5.57, "asymmetry": 0.33, "isotope": "33S", "quadrupole_coupling_size_MHz": 9.35, "highest_NQR_line_MHz": 4.76}, "S3": {"Vzz_1e21_V_per_m2": 3.7, "asymmetry": 0.55, "isotope": "33S", "quadrupole_coupling_size_MHz": 6.2, "highest_NQR_line_MHz": 3.25}, "S4": {"Vzz_1e21_V_per_m2": -2.64, "asymmetry": 0.56, "isotope": "33S", "quadrupole_coupling_size_MHz": 4.43, "highest_NQR_line_MHz": 2.33}, "S5": {"Vzz_1e21_V_per_m2": -10.5, "asymmetry": 0.38, "isotope": "33S", "quadrupole_coupling_size_MHz": 17.7, "highest_NQR_line_MHz": 9.05}, "S6": {"Vzz_1e21_V_per_m2": -2.03, "asymmetry": 0.34, "isotope": "33S", "quadrupole_coupling_size_MHz": 3.4, "highest_NQR_line_MHz": 1.73}}}, "ground_state": {"method": "r²SCAN", "program": "dft", "energy_above_hull_meV_per_atom": 3, "magnetic_order": "none"}, "notes_on_the_results": {"notes": ["By Löwdin's projections, Bi's p orbital along the axis of Vzz holds 0.82 electrons, and the two across it 0.70 each on average. These counts move charge from anions to cations, so they compare only between sites with like neighbours, and to about 0.03 electron. In our tests an imbalance of under 0.2 electron followed the gradient poorly.", "Where the asymmetry is near 1, Vzz's sign and axis say little.", "The remaining notes are on the crystal's structure and ground state.", "Spin–orbit coupling narrows the gap in r²SCAN little, if at all. In our tests on such compounds of Pb, Bi or Po, that gap was typically 20 to 30% narrower than HSE06's, which may itself be too wide."]}, "run_times": {"this_property": ["r²SCAN single point with electric field gradients (20 atoms, 100 k-points, 800 eV cutoff): 31 s on 16 vCPUs (AMD EPYC).", "r²SCAN single point (20 atoms, 100 k-points): 16 s on 16 vCPUs (AMD EPYC).", "Together these used 13 vCPU-minutes."]}}